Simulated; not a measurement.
{"formula": "Sc2MgCBi", "space_group": "P4/mmm", "property": "Bader charges", "method": {"name": "r²SCAN, with Bader's analysis of the density", "program": "our DFT code", "known_error": "In our tests on over 100 crystals, our DFT code's and VASP's mean charges of an element differed by 0.01 e in the median, and by about 0.3 e at most, in perchlorates, where our DFT code's match a calculation with all the electrons."}, "notes": ["A Bader charge is not an oxidation state: in a salt it's usually smaller, and in an alloy it also counts how the atoms share the space.", "Our own script averages the atoms' charges, and gives any maximum of the density on a bond between two like atoms of a non-metal or metalloid to those atoms.", "Electrons between the atoms, as in an electride, count as an atom's unless the density has a maximum there.", "The values leave out spin–orbit coupling."], "values": {"mean_charges_e": {"Sc": 1.54, "Mg": 1.6, "C": -2.61, "Bi": -2.06}, "mean_basin_volumes_Å3": {"Sc": 11.8, "Mg": 6.1, "C": 20.9, "Bi": 42.3}}, "structure": {"cell": {"a": 4.596, "c": 4.402}, "sites": [["Sc", "2e", 0, 0.5, 0.5], ["Mg", "1a", 0, 0, 0], ["C", "1b", 0, 0, 0.5], ["Bi", "1c", 0.5, 0.5, 0]], "relaxed_in": "r²SCAN", "starting_structure": "a calculated one from the Alexandria database"}, "ground_state": {"method": "r²SCAN", "program": "our DFT code", "energy_above_hull_meV_per_atom": 16, "magnetic_order": "none"}, "run_times": {"this_property": ["Our DFT code, r²SCAN single point with Bader charges (5 atoms, 972 k-points): 10 s on 4 vCPUs (AMD EPYC)."]}}